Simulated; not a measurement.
{"formula": "V2WCr2", "space_group": "Cmcm", "property": "electric field gradients and quadrupole couplings", "method": {"name": "r²SCAN", "program": "dft", "known_error": "In our tests on 74 crystals, none a known magnet or with a U, 83 quadrupole couplings lay typically 10% from the measured ones, but small ones can be far off, and in four salts with nearly degenerate d orbitals Fe's Mössbauer splittings were mostly 1.6 to 3 times too large."}, "notes": ["The gradients are for atoms at rest. Vzz is the tensor's principal value of largest size. A coupling is the size of eQVzz/h, for the isotope's tabulated quadrupole moment Q (Stone, IAEA, INDC(NDS)-0833, 2021). A site's number counts its element's sites in the structure's order.", "Spin–orbit coupling is left out, which can move the gradients at and beside W. In our tests it moved some heavy elements' by next to nothing, and Bi's in Bi₂Se₃ by over half.", "We haven't compared a gradient at W with measurement, so the known error doesn't cover it.", "The gradients are those of the magnetic state, whose order, uneven filling of the orbitals or slight distortion can give a site a gradient or an asymmetry that the structure's symmetry forbids. Where it makes a site's atoms differ, the largest is given. An NQR line leaves out the hyperfine field of that order, which would split it.", "The remaining notes are on the crystal's structure and ground state.", "r²SCAN puts the magnetic metals Cr, Fe and Co too low in energy beside many of their compounds, so one that has been made can seem unstable, most of all where that element is among its competing phases.", "r²SCAN can give a metal moments that are too large, or that the real one lacks, and can choose the wrong order."], "caution": "Some of these results are doubtful; see the notes after them.", "values": {"sites": {"V1": {"Vzz_1e21_V_per_m2": 0.08, "asymmetry": 0.01, "Vzz_axis": "along a", "isotope": "51V", "quadrupole_coupling_size_MHz": 0.106, "highest_NQR_line_MHz": 0.023}, "V2": {"Vzz_1e21_V_per_m2": 1.08, "asymmetry": 0.83, "Vzz_axis": "along c", "isotope": "51V", "quadrupole_coupling_size_MHz": 1.35, "highest_NQR_line_MHz": 0.269}, "W": {"Vzz_1e21_V_per_m2": 2.29, "asymmetry": 0.68}, "Cr1": {"Vzz_1e21_V_per_m2": -0.25, "asymmetry": 0.46, "isotope": "53Cr", "quadrupole_coupling_size_MHz": 0.917, "highest_NQR_line_MHz": 0.474}, "Cr2": {"Vzz_1e21_V_per_m2": 0.97, "asymmetry": 0.77, "isotope": "53Cr", "quadrupole_coupling_size_MHz": 3.53, "highest_NQR_line_MHz": 1.93}}}, "structure": {"cell": {"a": 2.968, "b": 20.989, "c": 4.218}, "sites": [["V", "4c", 0, 0.0488, 0.25], ["V", "4c", 0, 0.2474, 0.25], ["W", "4c", 0, 0.8519, 0.25], ["Cr", "4c", 0, 0.4518, 0.25], ["Cr", "4c", 0, 0.6489, 0.25]], "relaxed_in": "r²SCAN", "starting_structure": "a calculated one from the Alexandria database"}, "ground_state": {"method": "r²SCAN", "program": "dft", "energy_above_hull_meV_per_atom": 67, "magnetic_order": "ferrimagnetic"}, "notes_on_the_results": {"notes": ["At V1, a coarser mesh of k-points changes the gradient by 12%.", "By Löwdin's projections, V1's d orbitals hold 3.89 electrons, and dxy + dx²−y² − (dxz + dyz)/2 − dz² is 0.00, with z along the axis of Vzz; V2's d orbitals hold 3.98 electrons, and dxy + dx²−y² − (dxz + dyz)/2 − dz² is −0.03, with z along the axis of Vzz. These counts move charge from anions to cations, so they compare only between sites with like neighbours, and to about 0.03 electron. A positive imbalance makes Vzz more positive, but uneven p orbitals, which aren't counted, often outweigh it.", "At W, Cr1 and Cr2, a coarser mesh of k-points may change the gradient by up to a quarter, or by 0.04 × 10²¹ V/m² where it is small.", "Where the asymmetry is near 1, Vzz's sign and axis say little."]}, "run_times": {"this_property": ["r²SCAN single point with electric field gradients, 2 runs (10 atoms, spin-polarised): 1.7 min (1,875 k-points) and 3.3 min (3,200 k-points) on 16 vCPUs (AMD EPYC).", "r²SCAN single point (10 atoms, 720 k-points, spin-polarised): 66 s on 16 vCPUs (AMD EPYC).", "Together these used 98 vCPU-minutes."]}}